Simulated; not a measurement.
{"property": "migration barrier of a dopant or an impurity", "host": "GaP", "host_structure": "zinc-blende", "guest": "Ni", "defect": "interstitial Ni", "charge": 0, "unpaired_electrons": 0, "choice_of_charge": "A rough first look in r²SCAN tried the charges +2, +1 and 0, and set aside +2, for which it had no lowest form that held its carriers. This one was taken as the lowest of the rest over part of the gap. It needn't be the stable one at a given Fermi level.", "definition": "The highest point of the lowest path that was found on which the guest can travel without end in at least one direction, counted from the defect's lowest form (a form is a relaxed local minimum), at a fixed charge and spin. As for diffusion in equilibrium, the path needn't pass through that form, though a guest that starts there has to get out of it first. The guest may take a host atom's site while that atom stays beside it (within 3.3 Å for the lowest form, unless the path has a lower one, and about 4.7 Å on the way, or 0.3 Å more in the larger cell). It leaves out the energy to form the defect, and any trapping at others.", "method": "Plane-wave PAW DFT in our DFT code, on the host's r²SCAN lattice, with the supercell fixed and all atoms free. Forms were relaxed from many starts and joined by climbing-image elastic bands, in r²SCAN at 420 eV, in 64 sites with 2×2×2 k-points. The search then went on from its low forms and hops in 216 sites with one mean-value k-point. In all it took 49 relaxations and 19 bands in r²SCAN. r²SCAN's barrier is from single points on the deciding structures, at 520 eV with 2×2×2 k-points. HSE06's adds to each of those the change from r²SCAN to HSE06 in the 64-site cell, where both relaxed the forms and the bands. HSE06 had no search of its own. The barrier has no spin polarisation. Single points at 420 eV, with the searches' k-points, then tested the lowest form and the highest saddle against r²SCAN's triplet and, if that lay under 2.5 eV above, against a start with opposite spins. Warnings about magnetism can come from those. There is no zero-point, thermal, spin–orbit or added dispersion term.", "known_errors": "Against measured barriers of interstitials, r²SCAN missed 13 in covalent semiconductors, mostly silicon, by 0.11 eV on average (at worst 0.75 too low); 5 of H, Li and He in TiO₂, SnO₂ and In₂O₃ by 0.42 eV on average (at worst 1.15 too low); and 10 loosely measured ones, most in nitrides, by 0.43 eV on average (at worst 1.15 too low). HSE06 did about as well. None was of a halogen or in HfO₂, ZrO₂ or Al₂O₃, and a measured barrier can include trapping or be along a harder direction. The search can miss a lower form or path. A second one, with other random starts and twice the effort, moved 3 of 97 barriers by over 0.1 eV. VASP, on the same structures, came within 0.02 eV of 18 r²SCAN barriers of closed-shell defects in hosts with a gap, on average, and 0.11 at worst.", "migration_barrier_eV": {"r2SCAN": 0.66, "HSE06": 0.64}, "r2SCAN_barrier_is_for_travel": "in all three dimensions", "directions": {"about": "These are r²SCAN's as relaxed, and those by extent count from form A. Directions and planes are in the conventional cell, and stand for their equivalents, which together may span more dimensions than one path does. All but the lowest had a lighter search, and so are upper bounds.", "r2SCAN_barriers_by_extent_of_travel_eV": {"in all three dimensions": 0.66}}, "path": {"about": "Structures and energies here are r²SCAN's as relaxed, before the final single points, and energies count from form A. A letter stands for all of a form's copies by symmetry, and a hop may be taken either way. Up to five of the lowest forms are listed, with those on the path. Other atoms than those named may lie well off their sites.", "forms": {"A": {"r2SCAN_energy_eV": 0.0, "is": "Ni between the sites. Nearest to the guest are 3 P at 2.26 Å and 3 Ga at 2.43 Å."}}, "hops": [{"hop": 1, "between": ["A", "A"], "largest_moves": "Ni by 2.6 Å", "r2SCAN_energies_along_it_eV": [0.0, 0.11, 0.47, 0.66, 0.47, 0.11, 0.0], "is_the_highest": true}, {"hop": 2, "between": ["A", "A"], "largest_moves": "Ni by 1.3 Å", "r2SCAN_energies_along_it_eV": [0.0, 0.05, 0.11, 0.05, 0.0]}], "a_sequence_of_hops_that_repeats": [1, 2], "at_the_highest_saddle": "Nearest to the guest are 1 Ga at 2.22 Å, 3 P at 2.34 to 2.47 Å and 3 Ga at 2.50 to 2.60 Å."}, "r2SCAN_as_relaxed_by_sites_in_the_supercell_eV": {"64": 0.65, "216": 0.66, "64, for the larger cell's form and saddle": 0.65}, "structures": {"about": "The cells are the host's r²SCAN ones. The atoms are those within 4.5 Å of the guest, in Å from it, as r²SCAN relaxed them. The saddle needn't lie beside the lowest form.", "space_group": "F-43m (216)", "conventional_cell_ang": [[5.451, 0.0, 0.0], [0.0, 5.451, 0.0], [0.0, 0.0, 5.451]], "supercell_ang": [[0.0, -16.353, 0.0], [-16.353, 0.0, 0.0], [0.0, 0.0, -16.353]], "lowest_form": ["Ni 0.00 0.00 0.00", "P -0.91 1.86 -0.91", "P 1.86 -0.91 -0.90", "P -0.91 -0.91 1.86", "Ga 0.45 0.45 -2.34", "Ga -2.34 0.45 0.46", "Ga 0.45 -2.34 0.46", "P 1.82 1.82 1.82", "Ga 0.46 3.20 0.46", "Ga 3.20 0.46 0.46", "Ga 0.46 0.46 3.21", "P -0.92 -0.92 -3.66", "P -3.66 -0.92 -0.92", "P -0.92 -3.66 -0.92", "Ga -2.27 -2.27 -2.26", "P 1.83 1.83 -3.64", "P -3.64 1.83 1.83", "P 1.83 -3.64 1.83"], "highest_saddle": ["Ni 0.00 0.00 0.00", "Ga -1.33 1.33 1.18", "P 0.21 -0.21 2.32", "P 0.21 2.44 -0.33", "P -2.44 -0.21 -0.33", "Ga 1.63 -1.63 0.98", "Ga 1.60 1.08 -1.74", "Ga -1.08 -1.60 -1.74", "P 3.00 -0.26 -0.38", "P 0.26 -3.00 -0.38", "P 0.26 -0.26 -3.14", "Ga 1.60 1.11 3.69", "Ga -1.11 -1.60 3.69", "Ga 1.60 3.82 0.98", "Ga -3.82 -1.60 0.98", "Ga -1.11 3.82 -1.73", "Ga -3.82 1.11 -1.73", "P -2.62 2.62 2.49"]}, "warnings_in_any_run_including_those_set_aside": {"cutoff_below_recommended": "The cutoff of 420 eV is below the recommended 500 eV.", "lost_moment": "An atom or the cell lost its initial magnetic moment."}, "run_times": ["a first look at one charge, with several r²SCAN relaxations side by side, in our DFT code (65 atoms): 607 s on 16 vCPUs (AMD EPYC).", "a stretch of the search, which is many r²SCAN relaxations and elastic bands, in our DFT code, 2 runs (65 to 217 atoms): 2,891 to 5,153 s each on 16 vCPUs (AMD EPYC).", "r²SCAN single point, in our DFT code, 2 runs (65 atoms): 68 to 78 s each on 16 vCPUs (AMD EPYC).", "r²SCAN single point, at the higher cutoff and on the finer mesh, in our DFT code, 2 runs (217 atoms): 305 to 356 s each on 16 vCPUs (AMD EPYC).", "relaxations in r²SCAN and then in HSE06, in our DFT code (65 atoms): 201 s on 16 vCPUs (AMD EPYC).", "elastic bands in r²SCAN and then in HSE06, with their ends' relaxations, in our DFT code (65 atoms): 786 s on 16 vCPUs (AMD EPYC).", "HSE06 single point, in our DFT code (65 atoms): 177 s on 16 vCPUs (AMD EPYC).", "r²SCAN single points that test a closed shell against spin-polarised states, in our DFT code (217 atoms): 1,009 s on 16 vCPUs (AMD EPYC).", "r²SCAN and HSE06 single points that test a closed shell against spin-polarised states, in our DFT code, 2 runs (65 atoms): 1,103 to 1,119 s each on 16 vCPUs (AMD EPYC)."]}